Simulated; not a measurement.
{"material": "amorphous Zn₄₂Ge₂₅In₁₇Al₁₆ oxide", "nominal_atomic_percent": {"Al": 6.63, "Ge": 10.35, "In": 7.04, "O": 58.59, "Zn": 17.39}, "how_its_cells_were_made": "The learned potential PET-MAD-S 1.6 cooled 6 melts of about 102 atoms (starting temperature 3200 to 3500 K) at 71 to 220 K/ps, with its pressure corrected to DFT's, to 45% of their starting temperature, and then to 300 K in a few ps. VASP, in r²SCAN+rVV10 without spin, then relaxed each glass's atoms and volume at 0 K. Springs kept the hot anions from pairing. So fast a quench leaves more disorder than a real glass has, and the composition may really crystallise or unmix.", "cell": "Number 5 of 6. One cell's values scatter about the glass's.", "atoms_in_the_cell": {"Al": 7, "Ge": 10, "In": 7, "O": 58, "Zn": 17}, "structure": {"method": "A learned potential's quench, last relaxed in r²SCAN+rVV10 by our DFT code.", "cubic_cell_side_angstrom": 10.799, "positions_angstrom": {"Al": [[2.88, 10.61, 5.1], [9.09, 3.32, 2.47], [10.08, 9.33, 9.09], [5.39, 3.52, 5.55], [9.71, 1.94, 4.53], [0.03, 3.5, 10.58], [1.17, 0.59, 10.31]], "Ge": [[5.48, 10.67, 0.5], [4.12, 7.14, 1.69], [0.77, 5.61, 5.18], [2.77, 10.08, 2.07], [8.01, 4.07, 9.02], [8.08, 8.83, 0.45], [1.29, 2.56, 5.74], [2.97, 5.03, 7.21], [3.85, 4.15, 2.63], [7.8, 7.99, 4.77]], "In": [[8.4, 10.52, 3.06], [6.75, 5.32, 3.57], [6.55, 1.55, 8.43], [3.49, 1.89, 7.84], [6.32, 3.09, 0.6], [1.4, 5.34, 1.64], [9.01, 10.16, 6.28]], "O": [[9.24, 9.12, 1.72], [6.68, 4.71, 10.02], [10.75, 6.71, 0.95], [10.41, 3.82, 1.46], [4.5, 4.79, 6.4], [6.89, 4.39, 5.42], [10.16, 5.51, 6.18], [9.65, 4.48, 9.64], [4.43, 9.95, 5.58], [2.27, 3.5, 2.43], [0.65, 1.59, 4.29], [4.95, 3.56, 3.83], [7.7, 2.37, 10.0], [5.74, 7.48, 8.11], [3.96, 8.6, 2.75], [0.61, 6.56, 3.73], [5.36, 1.98, 6.46], [5.65, 1.31, 1.39], [0.49, 9.74, 10.26], [4.78, 2.63, 9.24], [5.76, 6.42, 2.16], [6.91, 9.48, 4.21], [3.34, 5.83, 2.87], [2.03, 6.31, 6.36], [8.23, 2.83, 7.65], [1.33, 9.1, 2.28], [7.91, 5.4, 7.75], [8.41, 0.86, 5.02], [3.83, 10.01, 0.61], [10.26, 7.63, 8.74], [1.62, 4.19, 10.59], [9.51, 9.1, 4.43], [7.52, 3.99, 2.09], [0.01, 1.87, 9.89], [8.25, 8.16, 6.5], [5.54, 10.56, 9.52], [2.58, 6.95, 0.74], [2.82, 8.4, 8.61], [1.72, 9.31, 5.41], [8.13, 7.1, 0.31], [8.36, 9.48, 9.65], [9.24, 1.55, 2.68], [2.43, 0.65, 9.08], [2.11, 3.46, 7.33], [3.03, 0.35, 3.43], [1.59, 4.09, 4.89], [1.81, 0.67, 1.14], [8.39, 6.71, 3.69], [4.99, 7.58, 0.12], [6.75, 9.68, 1.24], [4.54, 4.11, 1.01], [6.2, 7.09, 5.03], [3.41, 5.44, 8.82], [10.18, 10.58, 7.86], [9.36, 3.63, 4.2], [2.55, 1.3, 6.04], [7.12, 10.65, 7.29], [10.45, 2.36, 6.38]], "Zn": [[2.21, 8.32, 6.91], [8.72, 4.11, 6.08], [3.55, 9.92, 9.36], [1.53, 1.78, 2.63], [6.39, 6.26, 0.26], [6.66, 9.06, 8.3], [9.91, 1.75, 8.17], [5.02, 8.54, 4.35], [1.14, 8.23, 0.49], [9.29, 6.73, 7.39], [9.74, 6.37, 10.14], [6.22, 6.13, 6.86], [3.47, 3.98, 10.15], [0.61, 8.59, 3.99], [6.04, 0.19, 5.69], [4.18, 7.16, 9.24], [9.6, 7.18, 2.35]]}}, "density": {"method": "The volume that VASP's r²SCAN+rVV10 gave after the learned potential's quench.", "known_error": "It was 4% from the measured density (root mean square) in 45 oxide glasses and dense films.", "g_per_cm3": 4.96}, "thermal_conductivity": {"method": "Calculated by the harmonic theory of Allen and Feldman, in r²SCAN+rVV10 without spin, by our plane-wave PAW DFT code. That relaxed the cell's atoms again at its volume, to 0.003 eV/Å, and found its force constants by perturbation theory, at 500 eV and Γ. They were interpolated to 4×4×4 wavevectors, with the long-ranged forces of the Born charges. A mode's diffusivity sums its couplings to the others by the heat flux, and we gave that sum's delta function a Gaussian's standard deviation of 1.1 meV, which is four spacings of the lower half of the modes. The modes have Bose–Einstein statistics, and the structure is frozen at every temperature. Anharmonicity, the long free paths of sound waves, any electrons' heat and a film's interfaces are left out.", "known_error": "It usually reads low, and it failed its check on films. For about 55 bulk oxide glasses at room temperature, it gave a median 0.8 of the measured value, and 0.65 to 1.1 for eight in ten. About a quarter of those were measured as diffusivities, which we multiplied by our own heat capacities. For 19 oxide and nitride films the median was 0.8 too, but that range was 0.5 to 1.6, and it predicted the changes between one laboratory's films no better than assuming none. In–Zn and In–Ga–Zn oxides read 0.45 to 0.75, and no oxide of Hf or Zr could be checked. Other temperatures are nearly unchecked, and the cold values can be much lower still, as Si₃N₄'s was at 100 K.", "cautions": ["Some of these results are doubtful; see the notes after them."], "at_300_k_w_per_m_k": 0.665, "along_x_y_and_z_at_300_k_w_per_m_k": [0.672, 0.651, 0.672], "by_temperature_w_per_m_k": {"100 K": 0.391, "150 K": 0.502, "200 K": 0.576, "250 K": 0.628, "300 K": 0.665, "400 K": 0.711, "500 K": 0.738, "600 K": 0.753}, "notes_on_the_results": {"cautions": ["In this cell, the Bragg reflections are near or over our limit for a glass, so there may be some crystalline order."]}}, "dielectric_response": {"method": "Perturbation theory in r²SCAN+rVV10 by our DFT code, on a shifted 2×2×2 mesh, with the ions' part from the harmonic modes at Γ. One soft mode can dominate that part in a cell.", "known_error": "These weren't themselves checked against measurements. In 356 oxide cells both constants were a median 2% above those of a method in VASP, whose static constant erred by about 25% against measured oxides. That one was 1.6 to 1.8 times too high for five of nine films with much La or Zr, and only 0.4 to 0.6 of the four highest measured constants, those of Nb₂O₅, SrTa₂O₆, LaLuO₃ and a bismuth borate.", "electronic_dielectric_constant": 3.51, "static_dielectric_constant": 10.5, "mean_born_charges_e": {"Al": 2.73, "Ge": 3.35, "In": 3.12, "O": -1.9, "Zn": 2.11}}, "notes_on_the_results": {"remarks": ["1 of the 6 melts showed Bragg peaks at first, and ended amorphous only when cooled again, faster."]}, "run_times": ["r²SCAN+rVV10 relaxation, perturbation theory with a field and Allen–Feldman sums in our DFT code (99 atoms): 682 s on 16 vCPUs (AMD EPYC)."]}